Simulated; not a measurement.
{"formula": "Cs2IrF6", "space_group": "P-3m1", "property": "magnetic ground state among collinear orders", "method": {"name": "r²SCAN", "program": "The DFT code, and the DFT code for spin–orbit coupling, in r²SCAN's locally collinear form", "known_error": "On insulators without a U in our tests, it told rightly whether a magnet has a net moment or is an antiferromagnet in 124 of 135, missed measured ordered moments by 0.4 μB on average, and gave an order to 9 of 22 that really have none. Its competing phases and elements may have used one too. Put on one zero, their energies agreed within 0.13 meV per atom in nine of ten, but about one magnetic run in fifty ended in another state."}, "notes": ["The moments are spins alone, and a site's is that within a sphere whose radius is about 0.4 of its atom's shortest bond. That holds only a third to three quarters of a 4d or 5d ion's spin.", "The values with spin–orbit coupling rest on a further run, with no atom moved and the spins started along c. All the others leave it out.", "The magnetic orders were compared without spin–orbit coupling, which is strong on Ir, and can change which is lowest."], "caution": "Some of these results are doubtful; see the notes after them.", "values": {"magnetic_order": "antiferromagnetic", "kind_of_order_is_decided_in_this_method": false, "net_moment_μB_per_formula_unit": 0.0, "site_moments_μB": {"Ir": [0.52, -0.52], "F": [0.04, -0.04]}, "with_spin_orbit": {"sizes_of_spin_moments_μB": {"Ir": 0.05}}, "without_it_on_the_same_k_points": {"sizes_of_spin_moments_μB": {"Ir": 0.53}}, "list_of_orders": [{"order": "the ground state's order (spins opposed in all of the Ir–Ir pairs at 4.99 Å and none at 6.24 Å)", "energy_meV_per_magnetic_atom": -0.8}, {"order": "spins opposed in all of the Ir–Ir pairs at 4.99 Å and 2/3 at 6.24 Å", "energy_meV_per_magnetic_atom": -0.7}, {"order": "parallel spins", "energy_meV_per_magnetic_atom": 0}, {"order": "spins opposed in none of the Ir–Ir pairs at 4.99 Å and 2/3 at 6.24 Å", "energy_meV_per_magnetic_atom": 0.1}]}, "structure": {"cell": {"a": 6.237, "c": 4.991}, "sites": [["Cs", "2d", "1/3", "2/3", 0.2925], ["Ir", "1a", 0, 0, 0], ["F", "6i", 0.1504, 0.8496, 0.7835]], "relaxed_in": "r²SCAN", "starting_structure": "a measured one from the Crystallography Open Database"}, "ground_state": {"method": "r²SCAN", "program": "The DFT code, and the DFT code for spin–orbit coupling, in r²SCAN's locally collinear form", "energy_above_hull_meV_per_atom": 0}, "notes_on_the_results": {"notes": ["By their coarse meshes of k-points, the list's energies can be several meV off.", "The lowest orders that were compared lie within 1 meV per magnetic atom of each other, so in this method the crystal would order only below about 10 K, if at all, unless other pairs of spins couple more strongly.", "The magnetic order is undecided, since the lowest states are too close to rank with confidence. One of them has a net moment of 1.0 μB per formula unit, and the values are for another. Spins are opposed in all of the Ir–Ir pairs at 4.99 Å and in none at 6.24 Å. The spins form alternating (001) layers, 5.0 Å apart.", "This is the lowest state found from five collinear starts. The list's distances and energies, per Ir, are from rougher runs with fewer k-points, on the structure relaxed from parallel spins. With the full k-points, and relaxed only where that promised a gain, this state lies 0.8 meV per Ir below parallel spins. Relaxing this order promised next to no gain, so its structure is the one to which the parallel start relaxed. The gap depends on the order: in r²SCAN and on the same k-points, another state, with a net moment of 1.0 μB per formula unit, has a gap that is 0.06 eV narrower. The list leaves out the state without moments, which lies at +330.", "Without a U, the gap in r²SCAN of a compound with moments on an open d shell can be several times too narrow.", "The two runs' gaps are 0.86 eV with the coupling and 0.63 eV without it, and the gap that is given adds that change to the ground state's own.", "With spin–orbit coupling, Ir's spin density can point many ways within each atom, and r²SCAN has no unique form for that. The run with it takes the locally collinear form, which follows the spin's direction at each point. The gap and Ir's spin can depend strongly on that choice, and on the code. The projected form, which is the DFT code's default and takes only the spin along one axis, tends to give narrower gaps, and the multicollinear form wider ones. None is known to be the most accurate.", "The integral of the spin density's size, whatever its direction, is 1.08 μB per formula unit with the coupling and 1.08 without it."]}}